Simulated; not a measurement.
{"formula": "YHfCu6", "space_group": "Pmm2", "property": "relaxed structure and formation energy", "method": {"name": "r²SCAN", "program": "dft", "known_error": "On alloys and other crystals with few anions or none in our tests, it missed measured formation enthalpies by 0.05 eV per atom and volumes by 1.5% on average. Its competing phases and elements may have used any of our builds. Put on one zero, their energies agreed within 0.13 meV per atom in nine of ten, but about one magnetic run in fifty ended in another state."}, "notes": ["A learned potential took the relaxation's first steps, and DFT finished it. No distortion of lower symmetry was looked for, except any that an order of spins or orbitals brings, so the crystal may be unstable against one.", "The values with spin–orbit coupling rest on a further run, with no atom moved. All the others leave it out.", "The hull is built from a list of measured and predicted phases of these elements, in the same method. Most of those were relaxed by a learned potential and then loosely by DFT, which in a few left the potential's cell as it was.", "In our tests the cohesive energies of 22 transition metals missed by 0.4 eV per atom on average, and a compound carries its elements' errors in proportion.", "The states at the Fermi level are averaged over about 0.1 eV.", "A label such as Cu1 counts that element's sites, in the structure's order.", "The formation energy is relative to hcp Y (ferromagnetic in r²SCAN, unlike the real metal; the moments lower that metal by about 40 meV per Y atom), hcp Hf and fcc Cu.", "Our list of phases has no other structure of this formula, so none was compared."], "values": {"formation_energy_eV_per_atom": -0.131, "energy_above_hull_meV_per_atom": 64, "cohesive_energy_eV_per_atom": 4.36, "band_gap_eV": 0.0, "states_at_fermi_level_per_eV_per_atom": 0.52, "unenhanced_sommerfeld_coefficient_mJ_per_K2_per_mol_of_atoms": 1.22, "density_g_per_cm3": 8.98, "volume_Å3_per_atom": 14.99, "magnetic_order": "none", "formation_energy_with_spin_orbit_eV_per_atom": -0.133, "band_gap_with_spin_orbit_eV": 0.0, "states_at_fermi_level_with_spin_orbit_per_eV_per_atom": 0.51, "dimensions_of_bonding": 3, "is_polar": true, "nearest_neighbours_Å": {"Cu–Cu": 2.46, "Hf–Cu": 2.68, "Y–Cu": 2.84}, "neighbours": {"Y": "12 Cu at 2.84 to 2.92 Å [anticuboctahedron]", "Hf": "12 Cu at 2.68 to 2.94 Å [anticuboctahedron]", "Cu1": "8 Cu (2 at 2.56, 4 at 2.64 and 2 at 2.85 Å), 2 Hf at 2.70 Å and 2 Y at 2.90 Å [anticuboctahedron]", "Cu2": "6 Cu (2 at 2.46 and 4 at 2.73 Å), 2 Y at 2.92 Å and 2 Hf at 2.94 Å", "Cu3": "8 Cu at 2.56 to 3.19 Å, 2 Hf at 2.71 Å and 2 Y at 2.84 and 2.88 Å", "Cu4": "6 Cu at 2.46 to 2.64 Å, 2 Hf at 2.68 and 2.69 Å and 2 Y at 2.90 Å"}, "shortest_distances_of_other_pairs_Å": {"Y–Hf": 3.89}, "lowest_mixture_of_other_formulas": [{"formula": "YCu5", "space_group": "P6/mmm", "share_of_atoms": 0.643, "formation_energy_eV_per_atom": -0.194, "structure_is_from": "the Materials Project"}, {"formula": "Hf7Cu10", "space_group": "Cmce", "share_of_atoms": 0.304, "formation_energy_eV_per_atom": -0.19, "structure_is_from": "the Materials Project"}, {"formula": "YCu2", "space_group": "Imma", "share_of_atoms": 0.054, "formation_energy_eV_per_atom": -0.244, "structure_is_from": "the Materials Project"}], "energy_above_that_mixture_meV_per_atom": 64}, "structure": {"cell": {"a": 4.364, "b": 5.786, "c": 4.751}, "sites": [["Y", "1a", 0, 0, 0], ["Hf", "1d", 0.5, 0.5, 0.2954], ["Cu", "1b", 0, 0.5, 0.9599], ["Cu", "1c", 0.5, 0, 0.4083], ["Cu", "2g", 0, 0.2754, 0.4948], ["Cu", "2h", 0.5, 0.2834, 0.7944]], "relaxed_in": "r²SCAN", "before_relaxation": {"source": "a calculated one from the Open Quantum Materials Database", "space_group": "Pmm2", "cell": {"a": 4.423, "b": 5.815, "c": 4.758}, "sites": [["Y", "1a", 0, 0, 0], ["Hf", "1d", 0.5, 0.5, 0.2997], ["Cu", "1b", 0, 0.5, 0.9681], ["Cu", "1c", 0.5, 0, 0.4021], ["Cu", "2g", 0, 0.2773, 0.4954], ["Cu", "2h", 0.5, 0.2806, 0.7999]]}}, "notes_on_the_results": {"notes": ["No lower state came from starting with parallel or opposed spins."]}, "run_times": {"relaxation_and_ground_state": ["The learned potential PET-MAD, first guess at the structure, which DFT may not use (8 atoms): 12 s on 4 vCPUs (AMD EPYC).", "r²SCAN single point, 8 runs (8 atoms): from 11 s (280 k-points, light settings) to 36 s (672 k-points) on 4 vCPUs (AMD EPYC), summing to 2.8 min.", "r²SCAN single point, 5 runs (16 atoms, spin-polarised, light settings): from 17 s to 19 s (both of those: 128 k-points) on 16 vCPUs (AMD EPYC), summing to 91 s.", "r²SCAN relaxation (8 atoms, 336 k-points, 7 steps): 15 s on 16 vCPUs (AMD EPYC).", "r²SCAN single point with band energies (8 atoms, 360 k-points, bands at 315 k-points): 20 s on 16 vCPUs (AMD EPYC).", "r²SCAN single point with density of states (8 atoms, 180 k-points, 1,440-point k-mesh for the density of states): 15 s on 16 vCPUs (AMD EPYC).", "r²SCAN+SOC single point with density of states (8 atoms, 180 k-points, 1,440-point k-mesh for the density of states): 44 s on 16 vCPUs (AMD EPYC).", "Together these used 61 vCPU-minutes."]}}